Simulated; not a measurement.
{"formula": "Ba2ZnGe3", "space_group": "Fmmm", "property": "electric field gradients and quadrupole couplings", "method": {"name": "r²SCAN", "program": "dft", "known_error": "In our tests on 74 crystals, 83 quadrupole couplings of various elements lay typically 10% from the measured ones, and within 25% four times in five, though small ones can be far off."}, "notes": ["The gradients are for atoms at rest. Vzz is the tensor's principal value of largest size. A coupling is the size of eQVzz/h, for the isotope's tabulated quadrupole moment Q (Stone, IAEA, INDC(NDS)-0833, 2021). A site's number counts its element's sites in the structure's order."], "caution": "Some of these results are doubtful; see the notes after them.", "values": {"sites": {"Ba1": {"Vzz_1e21_V_per_m2": -0.88, "asymmetry": 0.52, "isotope": "137Ba", "quadrupole_coupling_size_MHz": 5.0, "highest_NQR_line_MHz": 2.61}, "Ba2": {"Vzz_1e21_V_per_m2": -1.17, "asymmetry": 0.47, "isotope": "137Ba", "quadrupole_coupling_size_MHz": 6.69, "highest_NQR_line_MHz": 3.47}, "Zn": {"Vzz_1e21_V_per_m2": 3.73, "asymmetry": 0.16, "Vzz_axis": "along b", "isotope": "67Zn", "quadrupole_coupling_size_MHz": 11.0, "highest_NQR_line_MHz": 3.28}, "Ge1": {"Vzz_1e21_V_per_m2": -10.3, "asymmetry": 0.76, "isotope": "73Ge", "quadrupole_coupling_size_MHz": 48.8, "highest_NQR_line_MHz": 7.74}, "Ge2": {"Vzz_1e21_V_per_m2": -9.05, "asymmetry": 0.91, "isotope": "73Ge", "quadrupole_coupling_size_MHz": 42.9, "highest_NQR_line_MHz": 6.64}}}, "structure": {"cell": {"a": 8.655, "b": 10.136, "c": 15}, "sites": [["Ba", "8f", 0.25, 0.25, 0.25], ["Ba", "8h", 0, 0.2388, 0], ["Zn", "8i", 0, 0, 0.3343], ["Ge", "8i", 0, 0, 0.1691], ["Ge", "16n", 0.2443, 0, 0.4158]], "relaxed_in": "r²SCAN", "starting_structure": "a calculated one from the Alexandria database"}, "ground_state": {"method": "r²SCAN", "program": "dft", "energy_above_hull_meV_per_atom": 19, "magnetic_order": "none"}, "notes_on_the_results": {"notes": ["At Ba1, Ba2, Ge1 and Ge2, a coarser mesh of k-points may change the gradient by up to a quarter, or by 0.04 × 10²¹ V/m² where it is small.", "Where the asymmetry is near 1, Vzz's sign and axis say little."]}, "run_times": {"this_property": ["r²SCAN single point with electric field gradients, 2 runs (12 atoms): 10 s (288 k-points) and 16 s (600 k-points) on 16 vCPUs."]}}